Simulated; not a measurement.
{"formula": "Mn2SiO4", "space_group": "Pnma", "property": "relaxed structure and ground state", "method": {"name": "PBE+D3", "program": "dft", "in_general": "The crystal is relaxed with density functional theory in a plane-wave PAW code, using PBE+D3, with spin. That is PBE, a GGA functional, with the D3(BJ) correction for dispersion forces. DFT starts from a learned potential's guess (PET-MAD or PET-OMat) where that lies near the starting structure, and from the starting structure too where the guess goes far. A few collinear magnetic orders are tried wherever a moment survives, and the relaxation keeps the starting symmetry unless such an order lowers it. All this is at 0 K, for perfectly ordered crystals, without zero-point energy, spin–orbit coupling or a Hubbard U."}, "caution": "Some of these results are doubtful; see the notes after them.", "structure": {"cell": {"a": 10.482, "b": 6.247, "c": 4.9}, "sites": [["Mn", "4a", 0, 0, 0], ["Mn", "4c", 0.217, 0.25, 0.4808], ["Si", "4c", 0.4026, 0.25, 0.9255], ["O", "4c", 0.0489, 0.25, 0.7121], ["O", "4c", 0.4056, 0.25, 0.2581], ["O", "8d", 0.1653, 0.5388, 0.2837]], "relaxed_in": "PBE+D3", "starting_structure": "a measured one from the Crystallography Open Database", "before_relaxation": {"space_group": "Pnma", "cell": {"a": 10.6, "b": 6.258, "c": 4.903}, "sites": [["Mn", "4a", 0, 0, 0], ["Mn", "4c", 0.2197, 0.25, 0.488], ["Si", "4c", 0.4034, 0.25, 0.9275], ["O", "4c", 0.044, 0.25, 0.711], ["O", "4c", 0.4069, 0.25, 0.2577], ["O", "8d", 0.1636, 0.5417, 0.2874]]}}, "values": {"volume_Å3_per_atom": 11.46, "density_g_per_cm3": 4.18, "formation_energy_eV_per_atom": -2.031, "band_gap_eV": 1.33, "least_direct_gap_eV": 1.4, "magnetic_order": "antiferromagnetic", "net_spin_moment_μB_per_formula_unit": 0.0, "largest_atomic_spin_moment_μB": 4.11}, "measured": ["Measured at an unlisted temperature: a = 10.600 Å, b = 6.258 Å and c = 4.903 Å (Yamazaki and Toraya, Journal of Applied Crystallography, 1999; COD 9015849). The relaxed volume is 1.4% smaller. In the measured cell, the relaxed fractional coordinates put every atom within 0.06 Å of its measured place."], "notes_on_the_results": {"notes": ["Relaxed Mn₂SiO₄: space group Pnma, 28 atoms in the primitive cell, 11.46 Å³ per atom, 4.18 g/cm³", "Neighbours: Mn1 has 6 O (2 at 2.17, 2 at 2.20 and 2 at 2.23 Å) [MnO₆ octahedron, angles 73 to 107°]. Mn2 has 6 O at 2.09 to 2.34 Å [MnO₆ octahedron, uneven bonds, angles 69 to 117°]. Si has 4 O (1 at 1.63, 2 at 1.65 and 1 at 1.68 Å) [SiO₄ tetrahedron, angles 103 to 115°]. O1 has 1 Si at 1.68 Å and 3 Mn (1 at 2.09 and 2 at 2.17 Å). O2 has 1 Si at 1.63 Å and 3 Mn (2 at 2.20 and 1 at 2.26 Å). O3 has 1 Si at 1.65 Å and 3 Mn (1 at 2.12, 1 at 2.23 and 1 at 2.34 Å). The shortest Mn–Si distance is 2.80 Å, Mn–Mn 3.12 Å and Si–Si 3.80 Å.", "Formation energy: −2.031 eV per atom, from antiferromagnetic γ-Mn (space group I4/mmm, not its usual form), Si (space group Fd-3m) and O₂ molecules.", "D3's coefficients for Mn aren't steady in this crystal. As its lengths go from 85% to 102%, their change moves D3's energy by 112 meV per atom, by the program s-dftd3. In our tests of HSE06+D3, crystals in which it moved by over 8 meV per atom typically came out 2% larger in volume than in r²SCAN+rVV10, and others 3% smaller. So this cell and its energy may be false.", "Magnetism: antiferromagnetic, with no net moment. Spins are parallel out to 3.35 Å, and opposed in all of the Mn1–Mn2 pairs at 3.63 Å and in all at 3.75 Å. The spins form alternating (001) layers, 2.5 Å apart. The moments within atomic spheres, whose radii are about 0.4 of each atom's shortest bond and so grow with it, are Mn1 ±4.11, Mn2 ±4.04, O1 ±0.04, O2 ±0.08 μB.", "This is the lowest state found from 38 collinear starts. On the structure relaxed from parallel spins, rougher runs with fewer k-points give the states these energies in meV per Mn, by the share of pairs that are opposed: this order (none of Mn1–Mn1 at 3.13 Å and all of Mn1–Mn2 at 3.67 Å), −70; all of Mn1–Mn1 at 3.13 Å, half of Mn1–Mn2 at 3.67 Å and all of Mn1–Mn1 at 5.83 Å, −69; all of Mn1–Mn1 at 3.13 Å, half of Mn1–Mn2 at 3.67 Å and half of Mn1–Mn1 at 5.83 Å, −69; parallel, 0. With each relaxed and with the full k-points, this state lies 74 meV per Mn below parallel spins. The list leaves out further states, from −68 up.", "By our own fit to the orders' energies, the Mn1–Mn1 pairs at 3.13 Å favour opposed spins, yet this order has them parallel. So a non-collinear order, which this search leaves out, is likely to be lower.", "Band gap (PBE+D3): 1.33 eV, indirect, from the zone-boundary point k = (0, 0, 0.5) to Γ. The least direct gap is 1.40 eV, at Γ. Here k is in the reciprocal axes of the conventional cell."], "on_the_method": {"caveats": ["D3's coefficients for Mn aren't steady in this crystal. As its lengths go from 85% to 102%, their change moves D3's energy by 112 meV per atom, by the program s-dftd3. In our tests of HSE06+D3, crystals in which it moved by over 8 meV per atom typically came out 2% larger in volume than in r²SCAN+rVV10, and others 3% smaller. So this cell and its energy may be false.", "D3's coefficients change steeply with this crystal's size, which may have given it a false cell, energy, modulus or magnetic order."]}}, "run_times": {"this_calculation": ["The learned potential PET-OMat, first guess at the structure, which DFT may not use (28 atoms): 11 s on 4 vCPUs (Intel Xeon).", "PBE+D3 single point, 22 runs (28 atoms, spin-polarised): from 16 s (36 k-points) to 40 s (40 k-points, light settings) on 4 vCPUs (AMD EPYC), summing to 10 min.", "PBE+D3 single point, 22 runs (spin-polarised): from 7 s (28 atoms, 40 k-points, light settings) to 61 s (56 atoms, 24 k-points, light settings) on 16 vCPUs, summing to 7.0 min.", "PBE+D3 relaxation, 3 runs (28 atoms, spin-polarised): from 47 s (36 k-points, 9 steps) to 95 s (60 k-points, 6 steps) on 16 vCPUs, summing to 3.3 min.", "PBE+D3 single point with band energies, 2 runs (28 atoms, 120 k-points, spin-polarised): 21 s (bands at 20 k-points) and 31 s (bands at 88 k-points) on 16 vCPUs (AMD EPYC).", "s-dftd3, D3 dispersion energies at several volumes (28 atoms): 1 s on 4 vCPUs (Intel Xeon).", "Together these used 3.7 vCPU-hours."]}}